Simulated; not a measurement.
{"formula": "HgCdS2", "space_group": "Pnma", "property": "electric field gradients and quadrupole couplings", "method": {"name": "r²SCAN+rVV10", "program": "dft", "known_error": "These runs use's own PAW data, which differ from the ground state's."}, "notes": ["The gradients are for atoms at rest. Vzz is the tensor's principal value of largest size. A coupling is the size of eQVzz/h, for the isotope's tabulated quadrupole moment Q (Stone, IAEA, INDC(NDS)-0833, 2021). A site's number counts its element's sites in the structure's order.", "Spin–orbit coupling is left out, which can move the gradients at and beside Hg. In our tests it moved some heavy elements' by next to nothing, and Bi's in Bi₂Se₃ by over half.", "We haven't compared a gradient at Hg with measurement, so the known error doesn't cover it."], "caution": "Some of these results are doubtful; see the notes after them.", "values": {"sites": {"Hg": {"Vzz_1e21_V_per_m2": -15.6, "asymmetry": 0.79, "Vzz_axis": "towards a neighbouring S", "isotope": "201Hg", "quadrupole_coupling_size_MHz": 146, "highest_NQR_line_MHz": 80.0}, "Cd": {"Vzz_1e21_V_per_m2": 10.6, "asymmetry": 0.29}, "S1": {"Vzz_1e21_V_per_m2": -4.18, "asymmetry": 0.09, "isotope": "33S", "quadrupole_coupling_size_MHz": 7.01, "highest_NQR_line_MHz": 3.51}, "S2": {"Vzz_1e21_V_per_m2": 5.61, "asymmetry": 0.82, "isotope": "33S", "quadrupole_coupling_size_MHz": 9.41, "highest_NQR_line_MHz": 5.21}}}, "structure": {"cell": {"a": 6.691, "b": 3.868, "c": 14.867}, "sites": [["Hg", "4c", 0.192, 0.25, 0.1699], ["Cd", "4c", 0.3253, 0.25, 0.9234], ["S", "4c", 0.2058, 0.25, 0.5614], ["S", "4c", 0.3078, 0.25, 0.3278]], "relaxed_in": "r²SCAN+rVV10", "starting_structure": "a calculated one from the Alexandria database"}, "ground_state": {"method": "r²SCAN+rVV10", "program": "dft", "energy_above_hull_meV_per_atom": 92, "magnetic_order": "none"}, "notes_on_the_results": {"notes": ["Where the asymmetry is near 1, Vzz's sign and axis say little.", "The remaining notes are on the crystal's structure and ground state.", "Another structure of this formula, one built by analogy in space group P-4m2, lies 66 meV per atom below the crystal.", "In r²SCAN+rVV10, a gap as narrow as this crystal's is often half the real one, or less."]}, "run_times": {"this_property": ["r²SCAN+rVV10 single point with electric field gradients (16 atoms, 112 k-points): 56 s on 4 vCPUs (Intel Xeon)."]}}